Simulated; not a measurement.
{"formula": "SrV3O7", "space_group": "Pnma", "property": "core-level binding energy in X-ray photoemission", "of": {"line": "Sr 3d5/2"}, "method": {"name": "HSE06 without the valence electrons' spin–orbit coupling, with a core electron taken out of one atom in a supercell of 88 atoms, and the valence electrons relaxed (ΔSCF)", "program": "dft", "known_error": "In our tests without moments, this calculation in HSE06 put 15 measured lines of elements past Ti too low by 0.4 to 2.8 eV, so only differences between one element's crystals should be set against measurements."}, "notes": ["The spins were started in the crystal's antiferromagnetic order, but without its U.", "Counted from the valence band's top, an energy tells as much of that top as of the atom's charge, and a spectrum that is counted from the Fermi level would lie higher.", "The energies are the calculation's own, with no measured line to set their scale. In the supercell, the DFT code's search for a lower state of the electrons was off. Satellites, vibrations and surfaces are left out.", "The remaining notes are on the crystal's structure and ground state.", "r²SCAN+U can choose the wrong magnetic order, or give one to a crystal that really has none.", "A U can give moments to a compound with one d electron that really has none, as it does the metal SrVO₃, and VO₂, whose ions really pair."], "values": {"binding_energy_from_the_valence_band_top_eV": 130.76, "counted_from": "the valence band's top"}, "structure": {"cell": {"a": 10.928, "b": 10.469, "c": 5.28}, "sites": [["Sr", "4c", 0.0726, 0.25, 0.2201], ["V", "4c", 0.2929, 0.25, 0.7257], ["V", "8d", 0.1897, 0.5178, 0.7308], ["O", "4c", 0.4414, 0.25, 0.7173], ["O", "8d", 0.0457, 0.5518, 0.7413], ["O", "8d", 0.2272, 0.1201, 0.4919], ["O", "8d", 0.2314, 0.1203, 0.9649]], "relaxed_in": "r²SCAN+U (U = 1 eV on V)", "starting_structure": "a calculated one from the Materials Project"}, "ground_state": {"method": "r²SCAN+U", "program": "dft", "energy_above_hull_meV_per_atom": 10, "magnetic_order": "antiferromagnetic"}, "notes_on_the_results": {"notes": ["The same calculation in plain r²SCAN gives 133.62 eV. Part of that difference is the core's own, and alike in all of the element's crystals.", "The hole leaves the supercell charged. The DFT code adds 0.49 eV for its periodic images, with the electrons' permittivity of 3.7 to 4.1 that it gives in PBEsol+U."]}, "run_times": {"this_property": ["HSE06 single point (44 atoms, 12 k-points, spin-polarised): 14 min on 16 vCPUs (AMD EPYC).", "PBEsol+U DFPT permittivity and Born charges with their ground state (44 atoms, 32 k-points, further k-points of its own for the field's response, spin-polarised): 3.0 min on 16 vCPUs (AMD EPYC).", "pydefect, image-charge correction: 3 s on 4 vCPUs (AMD EPYC).", "HSE06 ΔSCF core-level binding energy from a ground state and a core-hole run (88 atoms, 6 k-points, spin-polarised): 42 min on 32 vCPUs (Intel Xeon).", "r²SCAN+U single point (44 atoms, 12 k-points, spin-polarised): 23 s on 16 vCPUs (AMD EPYC).", "r²SCAN single point (44 atoms, 12 k-points, spin-polarised): 31 s on 16 vCPUs (AMD EPYC).", "r²SCAN ΔSCF core-level binding energy from a ground state and a core-hole run (88 atoms, 6 k-points, spin-polarised): 5.0 min on 16 vCPUs (AMD EPYC).", "Together these used 29 vCPU-hours."]}}